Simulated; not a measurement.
{"formula": "HfFeRhAl", "space_group": "F-43m", "property": "lattice thermal conductivity", "of": {"temperature_K": 600}, "method": {"name": "the phonons' Boltzmann equation with three-phonon, four-phonon and isotope scattering but none by spins, and wave-like tunnelling between branches, on forces from r²SCAN", "program": "The DFT code, phono3py 4.13 and FourPhonon 1.3, with our own scripts for the force constants", "known_error": "In our test of r²SCAN near 300 K on 44 crystals that are bonded in three dimensions, it lay typically 13% above single crystals' measured values and 50% above polycrystals', and one in ten was off by a factor of 2. None of those was a metal or a magnet, or held hydrogen."}, "notes": ["The crystal is taken as perfectly ordered, and any mixing of its elements on one kind of site, as in a solid solution, would usually lower the conductivity, and greatly if their masses differ widely.", "The conductivity is a mean over directions, for the perfect lattice as it is at 0 K, whether or not that survives to this temperature.", "The force constants were fitted to the forces in 62 randomly displaced supercells, without the long-range forces of Born charges, for which the crystal's gap in r²SCAN is too narrow.", "The strongest bonds set the cubic forces' share, which says little of a loosely held atom.", "The carriers' medians are weighted by the heat that each mode carries, and that of the free path needn't be the product of the other two. These medians follow whichever modes still carry the heat, so more scattering can raise them.", "Branches are counted from the lowest at each wavevector.", "The phonons' mesh has 3,375 wavevectors, and a listed mode's share of the heat is that of all its equivalent wavevectors together. The modes nearest Γ also stand for the longer waves that the mesh misses, so their shares, and those of the lowest frequencies, depend on the mesh.", "Tunnelling between branches is in the conductivity, and is left out of the shares of the heat and of the medians.", "The grains' walls are taken to scatter every phonon.", "The heat capacity and the diffusivity too are the vibrations' alone.", "Wavevectors q are in the reciprocal axes of the conventional cell.", "The values leave out spin–orbit coupling.", "The remaining notes are on the crystal's structure and ground state.", "r²SCAN puts the magnetic metals Cr, Fe and Co too low in energy beside many of their compounds, so one that has been made can seem unstable, most of all where that element is among its competing phases.", "r²SCAN can choose the wrong magnetic order, or give one to a crystal that really has none."], "caution": "The crystal's structure or ground state is in some doubt; see the notes after the results.", "structure": {"cell": {"a": 6.133}, "sites": [["Hf", "4a", 0, 0, 0], ["Fe", "4c", 0.25, 0.25, 0.25], ["Rh", "4d", 0.75, 0.75, 0.75], ["Al", "4b", 0.5, 0.5, 0.5]], "relaxed_in": "r²SCAN", "starting_structure": "a calculated one from the Open Quantum Materials Database"}, "values": {"conductivity_W_per_m_K": 8.9, "isotopically_pure_conductivity_W_per_m_K": 9.0, "conductivity_in_100_nm_grains_W_per_m_K": 5.5, "frequency_below_which_heat_is_carried_in_100_nm_grains_cm-1": {"50%": 86, "90%": 148}, "percent_of_heat_by_the_lowest_three_branches_in_100_nm_grains": 91, "lattice_thermal_diffusivity_mm2_per_s": 3.2, "isochoric_heat_capacity_MJ_per_m3_K": 2.81, "heat_carriers": {"median_free_path_nm": 54, "median_speed_km_per_s": 3.0, "median_lifetime_ps": 15, "percent_of_heat_capacity_that_carries_half_the_heat": 1.1}, "frequency_below_which_heat_is_carried_cm-1": {"50%": 68, "90%": 139}, "percent_of_heat_by_frequency_cm-1": {"0 to 40": 20, "40 to 60": 20, "60 to 80": 16, "80 to 100": 18, "100 to 120": 9, "120 to 140": 7, "140 to 160": 3, "160 to 180": 0, "180 to 200": 2, "over 200": 4}, "percent_of_heat_by_branch": {"1": 29, "2": 25, "3": 40, "4": 0, "5": 1, "6": 0, "7 to 12": 4}, "modes_that_carry_the_most_heat": [{"branch": 3, "at": "q = (1/15, 1/15, 1/15)", "equivalent_wavevectors": 8, "frequency_cm-1": 35, "speed_km_per_s": 5.5, "lifetime_ps": 53, "percent_of_heat": 5.6}, {"branch": 3, "at": "q = (2/15, 0, 0)", "equivalent_wavevectors": 6, "frequency_cm-1": 40, "speed_km_per_s": 5.4, "lifetime_ps": 72, "percent_of_heat": 5.2}, {"branch": 3, "at": "q = (1/5, 1/15, 1/15)", "equivalent_wavevectors": 24, "frequency_cm-1": 66, "speed_km_per_s": 5.1, "lifetime_ps": 20, "percent_of_heat": 3.9}, {"branch": 1, "at": "q = (2/15, 2/15, 0)", "equivalent_wavevectors": 12, "frequency_cm-1": 33, "speed_km_per_s": 3.1, "lifetime_ps": 72, "percent_of_heat": 2.7}, {"branch": 1, "at": "q = (1/5, 1/5, 1/15)", "equivalent_wavevectors": 24, "frequency_cm-1": 49, "speed_km_per_s": 2.9, "lifetime_ps": 45, "percent_of_heat": 2.5}, {"branch": 3, "at": "q = (1/5, 1/5, 1/15)", "equivalent_wavevectors": 24, "frequency_cm-1": 85, "speed_km_per_s": 4.8, "lifetime_ps": 15, "percent_of_heat": 2.3}, {"branch": 3, "at": "q = (4/15, 2/15, 0)", "equivalent_wavevectors": 24, "frequency_cm-1": 86, "speed_km_per_s": 4.7, "lifetime_ps": 15, "percent_of_heat": 2.2}, {"branch": 3, "at": "q = (2/15, 2/15, 0)", "equivalent_wavevectors": 12, "frequency_cm-1": 57, "speed_km_per_s": 5.3, "lifetime_ps": 19, "percent_of_heat": 2.2}], "heat_capacity_weighted_anharmonic_linewidth_percent_of_frequency": 1.0, "cubic_forces_at_classical_thermal_displacements_percent_of_harmonic": 15, "four_phonon_percent_of_heat_carrying_phonons_scattering": 5, "tunnelling_percent_of_conductivity": 1}, "ground_state": {"method": "r²SCAN", "program": "dft", "energy_above_hull_meV_per_atom": 60, "magnetic_order": "antiferromagnetic"}, "notes_on_the_results": {"notes": ["The forces are those of the antiferromagnetic state that was calculated, at 0 K. Its spins then have less symmetry than the crystal, so the fit averages the force constants over their domains, and misses the harmonic forces by 1.0%. Heat that the spins carry is left out, and so is their scattering of phonons. That scattering would lower the lattice's part, above all where the spins are disordered. In our test at 300 K, MnF₂, MnO and MnTe, and NiO and Fe₂O₃ with a U, came out at 0.7 to 1.4 times their measured conductivities, but Cr₂O₃ at 3.4 times.", "The conductivity would be 5% higher without four-phonon scattering, and 2% lower in the relaxation-time approximation.", "Our own correction for the longest sound waves, which phono3py's mesh samples poorly, gives 10% of the conductivity.", "By the fitted force constants, the lowest optical mode at Γ is 199 cm⁻¹, with 48% of its kinetic energy on Hf and 42% on Rh; and the lowest mode of the waves that double the cell, at L, is 106 cm⁻¹, moving the atoms mostly across the wavevector, with 68% of its kinetic energy on Hf and 26% on Rh. A mode can be low because its atoms are heavy, so these shares needn't show which atom is held most loosely.", "A separate calculation of its harmonic spectrum, by frozen waves, found no imaginary mode at its own wavevectors.", "The remaining notes are on the crystal's structure and ground state.", "Calculated moments can open a gap as narrow as this crystal's in one that is really a metal, as r²SCAN's do in TaSe₂, though a real gap may also be wider."]}, "run_times": {"this_property": ["Drawing of randomly displaced supercells: 1 s on 4 vCPUs (AMD EPYC).", "r²SCAN single point, 66 runs (spin-polarised): from 52 s (24 atoms, 72 k-points) to 4.1 min (40 atoms, 80 k-points) on 16 vCPUs (AMD EPYC), summing to 1.7 h.", "phono3py and FourPhonon, phonon Boltzmann transport with three-phonon scattering and randomly sampled four-phonon processes, after a fit of force constants to given forces (4 atoms, 3,375 three-phonon q-points): 93 s on 16 vCPUs (AMD EPYC).", "Together these used 27 vCPU-hours."]}}